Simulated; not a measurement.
{"formula": "Mo3Se4S2", "space_group": "P3m1", "property": "surface energy and band edges", "of": {"face": "(0 0 0 1)", "terminations": ["S, with Mo at 1.53 Å, S at 3.06 Å and Se at 6.22 Å beneath it as cut", "Se, with Mo at 1.67 Å, Se at 3.35 Å, Se at 6.59 Å, Mo at 8.27 Å, Se at 9.94 Å and S at 13.10 Å beneath it as cut"]}, "method": {"name": "r²SCAN+rVV10 on a slab, with HSE06 for the band edges that are marked so", "program": "dft", "known_error": "In our tests on ten faces, ionisation energies were on average 0.4 eV off in HSE06 and 0.8 in r²SCAN, and up to 1.1 and 1.7 too low (MgO), and seven faces' affinities 0.3 and 0.4 eV off on average, and up to 0.9 and 1.2; the surface energy is untested."}, "notes": ["Layers, chains or molecules can stay where they began, with forces under the limit, so the outer atoms' moves are unsure.", "The cut breaks no bond between nearest neighbours.", "The slab's two sides differ, so its energy and stress are their means, and any pair of numbers is in the order of the terminations.", "The slab is bare and stoichiometric. A learned potential (PET-OMat) chose its cut, and r²SCAN+rVV10 relaxed it from the crystal's own positions, with its middle held. A reconstruction may have been missed."], "caution": "Some of these results are doubtful; see the notes after them.", "values": {"mean_surface_energy_J_per_m2": 0.13, "cleavage_energy_meV_per_A2": 15.9, "ionisation_energy_eV": [5.43, 5.3], "electron_affinity_eV": [4.88, 4.75], "ionisation_energy_hse06_eV": [5.61, 5.49], "electron_affinity_hse06_eV": [4.74, 4.63], "mean_tensile_surface_stress_averaged_over_directions_N_per_m": 0.0, "outer_atoms_move_out_from_slab_middle_A": [{"S": 0.0}, {"Se": 0.0}]}, "structure": {"cell": {"a": 3.258, "c": 19.924}, "sites": [["Mo", "1a", 0, 0, 0], ["Mo", "1a", 0, 0, 0.3496], ["Mo", "1b", "1/3", "2/3", 0.6691], ["Se", "1a", 0, 0, 0.5852], ["Se", "1a", 0, 0, 0.7532], ["Se", "1b", "1/3", "2/3", 0.084], ["Se", "1b", "1/3", "2/3", 0.916], ["S", "1b", "1/3", "2/3", 0.2729], ["S", "1b", "1/3", "2/3", 0.4265]], "relaxed_in": "r²SCAN+rVV10", "starting_structure": "a calculated one from the Alexandria database", "slab": {"atoms": 18, "thickness_A": 39.8, "surface_cell": {"a": 3.26, "b": 3.26, "gamma": 120.0}}}, "ground_state": {"method": "r²SCAN+rVV10", "program": "dft", "energy_above_hull_meV_per_atom": 20, "magnetic_order": "none"}, "notes_on_the_results": {"notes": ["Those differ slightly, which adds to the error of any difference between the runs, and can by itself fail a check.", "Another cut of this face gives 0.2 J/m², as the mean of its two sides.", "The remaining notes are on the crystal's structure and ground state.", "The crystal lies 20 meV per atom above another structure of this formula, one from our own calculations in space group Cmcm.", "At its size, the gap in r²SCAN+rVV10 is typically 20 to 40% too narrow, by our tests, and can be under half the real one."]}, "run_times": {"this_property": ["The learned potential PET-OMat, first guess at the structure, which DFT may not use (9 atoms): 9 s on 4 vCPUs (AMD EPYC).", "The learned potential PET-OMat, screening and relaxations of candidate slabs (at most 128 atoms, 15 faces): 5.6 min on 16 vCPUs (AMD EPYC).", "r²SCAN+rVV10 single point, 9 runs: from 7 s (9 atoms, 25 k-points, cell with vacuum) to 23 s (18 atoms, 81 k-points, cell with vacuum) on 4 vCPUs (AMD EPYC), summing to 2.0 min.", "r²SCAN+rVV10 relaxation in a fixed cell, 2 runs (9 atoms, 49 k-points, cell with vacuum): 8 s (2 steps) and 12 s (4 steps) on 4 vCPUs (AMD EPYC).", "r²SCAN+rVV10 relaxation in a fixed cell, 2 runs (18 atoms, 49 k-points, cell with vacuum, 2 steps): 10 s each on 16 vCPUs (AMD EPYC).", "r²SCAN+rVV10 single point with band energies, 2 runs (18 atoms, 81 k-points, bands at 19 k-points, cell with vacuum): 15 s each on 16 vCPUs (AMD EPYC).", "r²SCAN+rVV10 single point with band energies (9 atoms, 144 k-points, bands at 1 k-point): 9 s on 4 vCPUs (AMD EPYC).", "HSE06 single point with band energies (9 atoms, 144 k-points, bands at 3 k-points): 52 s on 16 vCPUs (AMD EPYC).", "HSE06 single point (9 atoms, 144 k-points): 87 s on 16 vCPUs (AMD EPYC).", "HSE06 single point, 2 runs (9 atoms, 25 k-points, cell with vacuum): 13 to 15 s each on 16 vCPUs (AMD EPYC).", "Together these used 2.6 vCPU-hours.", "These runs were for 2 cuts of its faces together."]}}